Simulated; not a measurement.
{"material": "amorphous Y₇₉Al₁₆La₅ oxide", "family": "amorphous high-κ oxides", "design": {"base": "Y", "second": "Al", "second_percent": 16, "third": "La", "third_percent": 5, "fourth": null, "fourth_percent": 0, "nitrogen": 0}, "nominal_atomic_percent": {"Al": 6.4, "La": 2.0, "O": 60.0, "Y": 31.6}, "method": "One cell of this glass, which learned potentials quenched from the melt and DFT then relaxed. One cell's values scatter about the glass's. Springs kept the hot anions from pairing. So fast a quench leaves more disorder than a real glass has, and the composition may really crystallise or unmix. VASP then calculated the cells in r²SCAN+rVV10 at one k-point, without spin. A learned potential proposes how the ions follow a strain or a field, and directions in which it slides are pinned. That can leave one cell's modulus a fifth too high. The moduli are Voigt's averages, an upper bound. Neighbours are counted within 1.32 times the cation's usual distance to its three nearest anions, and their means are over the cations. The mean bond length averages each kind of bond's median. The formation energy is from the elements' crystals and molecules, with no correction. The electrons' responses are plain r²SCAN's. The spectrum is of independent electrons on a finer mesh, with the empty bands raised by HSE06's shift. Tauc's line is fitted where α is 30,000 to 200,000 per cm, and no gap is given where it ends well below the cells' lowest transitions. The index is at 633 nm, from ε∞ in a finite field, with that spectrum's dispersion.", "check_against_measurements": {"summary": "Against measurements on dense films and bulk glasses of oxides and oxynitrides, this method's mean error, and its root-mean-square error in a change, were: density 1% low and 5% (45 cases); Young's modulus 18% low and 21% (29 cases); index 1% high and 3% (34 cases); dielectric constant κ 3% low and 37% (76 cases); Tauc gap 13% low and 23% (31 cases, and 1 with no value). Over amorphous materials of all sorts, they were 1% high and 2% for 50 bond lengths, and 1% high and 13% for 53 coordination numbers. No formation energy or thermal conductivity was compared.", "properties": {"density": {"bar": "met", "least_change_taken_as_resolved": "12%"}, "Young's modulus": {"bar": "missed, with an error in a change of 21% (23% among films), against a bar of 11% and 64% for predicting no change", "least_change_taken_as_resolved": "26%"}, "refractive index": {"bar": "missed, with an error in a change of 4.1% among films, against a bar of 3.5% and 19% for predicting no change", "least_change_taken_as_resolved": "7%"}, "dielectric constant κ": {"bar": "missed, with an error in a change of 37% (45% among films), against a bar of 15% and 90% for predicting no change", "least_change_taken_as_resolved": "57%"}, "Tauc gap": {"bar": "missed, with an error in a change of 23%, against a bar of 9% and 39% for predicting no change", "least_change_taken_as_resolved": "26%"}, "mean bond length": {"bar": "missed, with an error in a change of 2.7% among films, against a bar of 2% and 22% for predicting no change", "least_change_taken_as_resolved": "4%"}, "mean coordination number": {"bar": "missed, with an error in a change of 13% (15% among films), against a bar of 10% and 69% for predicting no change", "least_change_taken_as_resolved": "17%"}}}, "atoms_in_the_cell": {"Al": 7, "La": 2, "O": 60, "Y": 31}, "density_g_per_cm3": 5.086, "youngs_modulus_gpa": 120.464, "mean_coordination": 6.05, "mean_bond_length_angstrom": 2.257, "formation_energy_ev_per_atom": -3.736, "static_dielectric_constant": 18.087, "refractive_index": 1.97, "tauc_gap_ev": 5.336, "bulk_modulus_gpa": 109.164, "shear_modulus_gpa": 45.766, "electronic_dielectric_constant": 3.778, "hse06_gap_between_levels_at_gamma_ev": 5.241, "failures": [], "structure_from_the_learned_potential": {"cubic_cell_side_angstrom": 11.103, "positions_angstrom": {"Al": [[0.015, 8.298, 2.972], [5.582, 10.171, 6.88], [1.841, 5.436, 9.523], [0.671, 8.481, 9.182], [4.995, 8.053, 8.973], [8.886, 7.429, 4.064], [4.537, 5.177, 8.993]], "La": [[9.121, 4.547, 2.88], [9.216, 4.3, 8.856]], "O": [[4.039, 6.934, 1.868], [8.004, 3.866, 6.804], [7.625, 2.656, 3.215], [5.079, 10.638, 5.244], [10.592, 9.836, 2.176], [2.807, 0.988, 3.71], [2.262, 3.081, 5.776], [10.796, 4.182, 6.807], [4.043, 7.992, 4.464], [2.236, 5.666, 0.106], [4.973, 0.941, 10.794], [2.764, 10.015, 1.483], [1.996, 9.44, 9.856], [2.196, 6.345, 5.908], [2.143, 10.49, 5.711], [7.579, 2.247, 9.129], [10.285, 2.799, 3.944], [8.873, 5.86, 4.839], [10.754, 4.245, 1.372], [10.326, 1.011, 11.052], [9.62, 7.223, 2.428], [4.394, 9.019, 7.608], [0.514, 4.149, 9.657], [0.518, 1.263, 2.207], [8.078, 4.316, 10.999], [10.537, 9.155, 10.266], [6.869, 8.236, 1.384], [8.976, 6.975, 10.724], [7.663, 1.033, 6.03], [7.427, 8.186, 4.536], [4.732, 9.15, 10.329], [2.166, 1.089, 10.785], [5.712, 5.638, 4.958], [2.354, 3.187, 1.584], [5.25, 10.954, 2.445], [10.452, 1.746, 8.005], [9.51, 10.134, 7.811], [7.836, 9.795, 10.253], [5.212, 4.664, 10.529], [7.696, 0.911, 0.736], [6.477, 7.087, 8.994], [0.538, 5.45, 3.905], [10.223, 8.354, 4.686], [5.422, 4.659, 7.57], [0.81, 8.65, 7.454], [2.912, 4.495, 8.457], [5.085, 2.913, 1.753], [1.532, 8.767, 3.856], [9.11, 6.49, 7.591], [1.054, 7.55, 1.642], [10.503, 0.322, 5.449], [7.066, 9.312, 7.133], [2.233, 1.04, 7.856], [3.472, 4.687, 3.619], [5.049, 0.593, 7.681], [3.773, 6.791, 9.252], [5.179, 2.601, 5.316], [6.647, 5.473, 2.255], [8.302, 10.882, 3.551], [0.712, 6.77, 9.445]], "Y": [[6.959, 6.185, 0.124], [0.801, 10.963, 3.882], [3.84, 4.723, 1.261], [10.988, 6.167, 0.449], [8.945, 8.816, 0.843], [6.568, 2.649, 0.031], [0.425, 10.882, 7.264], [8.918, 0.525, 9.487], [3.547, 1.279, 1.493], [0.811, 10.562, 0.427], [1.249, 3.008, 7.796], [3.757, 4.748, 5.925], [3.569, 0.015, 9.378], [5.808, 3.89, 3.585], [3.005, 8.005, 0.291], [2.395, 6.674, 3.518], [8.469, 8.344, 8.708], [9.304, 1.152, 2.229], [1.366, 3.334, 3.59], [2.685, 8.439, 6.289], [6.401, 2.415, 7.266], [5.842, 7.281, 3.298], [6.505, 0.826, 4.005], [9.522, 2.373, 5.931], [7.211, 5.905, 6.513], [6.145, 10.319, 0.522], [10.926, 6.141, 5.974], [3.461, 1.169, 5.904], [3.67, 9.928, 3.55], [0.689, 2.662, 0.276], [8.632, 10.033, 5.647]]}}, "structure_relaxed_by_dft": {"cubic_cell_side_angstrom": 11.095, "positions_angstrom": {"Al": [[0.01, 8.286, 2.959], [5.571, 10.149, 6.869], [1.863, 5.437, 9.526], [0.661, 8.481, 9.162], [4.983, 8.04, 8.967], [8.877, 7.434, 4.063], [4.543, 5.156, 8.989]], "La": [[9.15, 4.552, 2.903], [9.212, 4.282, 8.851]], "O": [[4.033, 6.94, 1.857], [7.988, 3.859, 6.792], [7.643, 2.66, 3.233], [5.079, 10.626, 5.233], [10.578, 9.829, 2.175], [2.805, 0.97, 3.709], [2.256, 3.074, 5.768], [10.786, 4.182, 6.782], [4.031, 7.976, 4.467], [2.242, 5.632, 0.124], [4.973, 0.951, 10.783], [2.766, 10.004, 1.462], [1.983, 9.457, 9.81], [2.191, 6.325, 5.906], [2.129, 10.471, 5.714], [7.568, 2.261, 9.13], [10.307, 2.78, 3.936], [8.86, 5.869, 4.847], [10.75, 4.234, 1.372], [10.316, 1.021, 11.04], [9.605, 7.216, 2.427], [4.381, 9.003, 7.598], [0.51, 4.17, 9.649], [0.544, 1.242, 2.185], [8.087, 4.322, 10.993], [10.523, 9.153, 10.249], [6.861, 8.232, 1.377], [8.97, 6.98, 10.711], [7.647, 1.029, 6.028], [7.421, 8.192, 4.536], [4.717, 9.138, 10.317], [2.165, 1.097, 10.764], [5.709, 5.643, 4.956], [2.369, 3.176, 1.589], [5.246, 10.937, 2.443], [10.429, 1.762, 8.004], [9.497, 10.138, 7.814], [7.826, 9.79, 10.249], [5.218, 4.647, 10.527], [7.692, 0.903, 0.743], [6.467, 7.077, 8.986], [0.53, 5.461, 3.894], [10.221, 8.354, 4.678], [5.421, 4.657, 7.558], [0.772, 8.617, 7.426], [2.922, 4.472, 8.466], [5.098, 2.892, 1.784], [1.527, 8.754, 3.842], [9.112, 6.477, 7.598], [1.042, 7.553, 1.619], [10.5, 0.335, 5.464], [7.06, 9.297, 7.129], [2.229, 1.049, 7.84], [3.474, 4.687, 3.618], [5.043, 0.581, 7.668], [3.768, 6.767, 9.251], [5.168, 2.609, 5.319], [6.623, 5.469, 2.244], [8.305, 10.888, 3.553], [0.756, 6.786, 9.469]], "Y": [[6.956, 6.184, 0.121], [0.786, 10.948, 3.887], [3.859, 4.715, 1.272], [10.974, 6.156, 0.43], [8.937, 8.82, 0.842], [6.567, 2.65, 0.05], [0.427, 10.872, 7.277], [8.903, 0.531, 9.482], [3.543, 1.269, 1.49], [0.809, 10.56, 0.425], [1.24, 3.015, 7.788], [3.761, 4.732, 5.914], [3.564, 0.016, 9.368], [5.824, 3.896, 3.595], [2.977, 7.993, 0.277], [2.392, 6.672, 3.51], [8.462, 8.339, 8.705], [9.311, 1.161, 2.224], [1.382, 3.333, 3.588], [2.671, 8.422, 6.286], [6.391, 2.408, 7.266], [5.84, 7.288, 3.297], [6.496, 0.827, 3.991], [9.507, 2.377, 5.919], [7.204, 5.906, 6.519], [6.132, 10.307, 0.515], [10.916, 6.168, 5.988], [3.455, 1.163, 5.901], [3.665, 9.918, 3.54], [0.699, 2.663, 0.277], [8.623, 10.035, 5.651]]}}, "run_times": ["melt and quench on the learned potential PET-MAD-S 1.6 (with VASP's single points, to correct its pressure), 6 runs (100 atoms): 5,866 to 11,012 s each on 4 vCPUs (AMD EPYC, Intel Xeon).", "r²SCAN+rVV10 relaxation in VASP, 6 runs (100 atoms): 335 to 935 s each on 16 vCPUs (AMD EPYC).", "r²SCAN response to a field in VASP, 4 runs (100 atoms): 2,368 to 3,980 s each on 16 vCPUs (AMD EPYC).", "r²SCAN+rVV10 force constants in VASP, 4 runs (100 atoms): 548 to 863 s each on 16 vCPUs (AMD EPYC).", "r²SCAN+rVV10 elastic constants in VASP, 6 runs (100 atoms): 775 to 1,600 s each on 16 vCPUs (AMD EPYC, Intel Xeon).", "HSE06 levels in VASP, 4 runs (100 atoms): 272 to 482 s each on 16 vCPUs (AMD EPYC, Intel Xeon).", "r²SCAN optical spectrum in VASP, 4 runs (100 atoms): 617 to 1,593 s each on 16 vCPUs (AMD EPYC, Intel Xeon)."]}